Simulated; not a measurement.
{"formula": "LuPoBr", "space_group": "Pmmn", "property": "spin–orbit splittings at the band edges", "method": {"name": "r²SCAN with spin–orbit coupling", "program": "dft", "known_error": "In our tests on 11 semiconductors with no atom heavier than tellurium, r²SCAN's split-off energies were typically 5% under the measured ones (in Carrier and Wei, arXiv:cond-mat/0403409), while its gaps are usually too narrow, and its spin splittings have had only one test against measurement (Sakano et al., arXiv:1205.3005)."}, "notes": ["The bands, and so the gap, were made self-consistent with spin–orbit coupling, with no atom moved.", "The crystal has an inversion, which with time reversal keeps every level twofold, so no band's spins are split.", "Coordinates of k are in the reciprocal axes of the conventional cell.", "The remaining notes are on the crystal's structure and ground state.", "Nearly all the compounds of Po from which the hull is built are copies of like elements' compounds, so a missing competing phase is likelier than usual.", "The ground state's two gaps alone don't show whether spin–orbit coupling has inverted the bands.", "Without spin–orbit coupling, the gap in r²SCAN+rVV10 of a compound of Pb, Bi or Po can be far wider than the real one, as it is in PbTe and Bi₂Te₃.", "With spin–orbit coupling a gap in r²SCAN+rVV10 is usually too narrow, unless the bands are inverted, so it needn't be nearer the real one than the gap without."], "caution": "Some of these results are doubtful; see the notes after them.", "values": {"r²SCAN_gap_without_the_coupling_eV": 1.08, "r²SCAN_gap_with_the_coupling_eV": 0.71, "valence_top_at": "zone-boundary point k = (0, 0, 0.5)", "conduction_bottom_at": "near k = (0.5, 0.03, 0)", "valence_spin_splitting_meV": 0, "valence_spin_splitting_coefficient_α_eV_Å": 0, "conduction_spin_splitting_meV": 0, "conduction_spin_splitting_coefficient_α_eV_Å": 0}, "structure": {"origin_choice": 2, "cell": {"a": 4.143, "b": 6.126, "c": 8.111}, "sites": [["Lu", "2a", 0.25, 0.25, 0.141], ["Po", "2b", 0.25, 0.75, 0.1429], ["Br", "2b", 0.25, 0.75, 0.6335]], "relaxed_in": "r²SCAN+rVV10", "starting_structure": "a guess, made by putting other elements into another crystal's structure, with its cell estimated from like compounds, by learned potentials and a fit to DFT's volumes"}, "ground_state": {"method": "r²SCAN+rVV10", "program": "dft", "energy_above_hull_meV_per_atom": 34, "magnetic_order": "none"}, "notes_on_the_results": {"notes": ["In so narrow a gap the coupling may have inverted the bands, which this calculation doesn't check.", "Without the coupling, neither edge is a threefold level that lies clear of the other bands, so no split-off energy is given."]}, "run_times": {"this_property": ["r²SCAN single point, 2 runs (6 atoms): 5 s (54 k-points) and 11 s (200 k-points) on 4 vCPUs (AMD EPYC).", "r²SCAN single point with band energies, 3 runs (6 atoms, 54 k-points): from 6 s (bands at 14 k-points) to 13 s (bands at 78 k-points) on 4 vCPUs (AMD EPYC), summing to 27 s.", "r²SCAN+SOC single point with band energies (6 atoms, 54 k-points, with a search for the band edges over many further k-points): 3.1 min on 16 vCPUs (Intel Xeon).", "Together these used 52 vCPU-minutes."]}}